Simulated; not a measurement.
{"fragment": "Co(acac)", "formula": "CoC5H7O2", "abbreviations": {"acac": "acetylacetonate, C5H7O2"}, "face": "CoSi₂(110)", "about": "Part of a network of reactions for the thermal atomic layer deposition of CoSi2 on itself. The slab was cut from the crystal at rev-vdW-DF2's lattice (a = 5.349 Å), and is 7.6 Å thick, with its lowest 60% of atoms held and Co and Si outermost. In rev-vdW-DF2 its surface energy is 16% above that of the lowest face that was tried, (111), at chemical potentials midway between those of the film's equilibria with its two neighbouring solids. In rev-vdW-DF2's tests of this slab with Cl, CO and an adatom, a finer k-mesh than the energies' moved an energy of adsorption by up to 0.03 eV (1.8%), a wider cell (where the site was the same) by 0.02 eV (1.3%), and more held layers by 0.03 eV (1.8%), where the percentages are of those energies' mean size.", "method": "Plane-wave PAW DFT. rev-vdW-DF2 made the structures and vibrations, from starts that learned potentials proposed, and r²SCAN+rVV10, optB88-vdW and RPBE are single points on those structures. optB88-vdW is close kin to rev-vdW-DF2, so their agreement shows little, and RPBE has no dispersion, so it binds large fragments too weakly. A star marks what is adsorbed. Each fragment is alone in its cell on a clean face, where a film that grows is crowded and rough. Energies are electronic, with no zero-point energy unless they say so. The slab is Co30Si60, with its lowest 54 atoms held, in a cell of 1.21 nm² by 25 Å, with a dipole correction. Its k-mesh is 2×2 shifted for structures and 3×3 shifted for energies, which are extrapolated from a Gaussian smearing of 0.2 eV. Each energy had a search for lower electronic states. rev-vdW-DF2's also tested for a magnet, and the other methods have spin only where it found one. Free molecules and solids were relaxed in rev-vdW-DF2 too, in cells and meshes of their own, and each method has one cutoff for them and the slab. Atoms count as bonded within 1.22 times the sum of their covalent radii plus 0.1 Å, and hollows of different stacking aren't told apart. Wavenumbers are with the slab held still, so by the reduced mass the stretch of a bond to one of its atoms is too low, by up to about half where that atom is much the lighter.", "search": "The learned potential PET-MAD relaxed 112 starts, which were made by docking it at random sites. It then tried 96 changes to the lowest. Another learned potential relaxed 144 more starts. DFT relaxed 4 of the proposed structures.", "known_errors": ["Against 9 binding energies of H, O and small molecules on Ru, Rh and Ir, derived from measurements, the mean absolute error was 0.33 eV (29% of the mean size) in rev-vdW-DF2, 0.49 (43%) in r²SCAN+rVV10, 0.33 (29%) in optB88-vdW and 0.29 (25%) in RPBE. In rev-vdW-DF2, all of them were too strong. RPBE's error is mostly that of NH₃ and two alkanes, which it binds too weakly or not at all. In rev-vdW-DF2, 7 differences between them of over 0.2 eV (0.61 on average) were 25% off, and 100% had the right sign. So rev-vdW-DF2 missed our pass mark (0.2 eV and 25%, with differences under 50% off and 85% right in sign). Trends between faces are barely tested. No measured case had a halogen, a precursor or a large ligand, or was on Mo or a compound.", "In all 26 whole reactions that were checked against tabulated enthalpies (of metal halides, carbonyls and RuO₄), all four methods put the way from the gaseous precursor to the film too far uphill, by a mean 1.6 to 1.9 eV a molecule (47% to 57% of the mean size). Their spread doesn't show this error, and how it's shared among the steps is unknown.", "A random 75 early fragments were searched again, about three times as hard and from another seed. In rev-vdW-DF2 that found a state over 0.1 eV lower (3% of a mean formation energy) in 6 of them, by at most 0.8 eV. The larger ones among them had had about 50 to 65 starts on PET-MAD, where later ones have 112."], "first_starts_that_became_something_else_on_PET-MAD": {"Co* + acac*": 4}, "formation_energy_eV": {"reaction": "Co(solid) + 5 CH4(g) + 2 H2O(g) → Co(acac)* + 8.5 H2(g)", "rev-vdW-DF2": 3.11, "r²SCAN+rVV10": 3.68, "optB88-vdW": 3.05, "RPBE": 5.42, "range": "2.37 eV, 62% of their mean size (0.63 eV without RPBE)", "signs": "agree"}, "in_rev-vdW-DF2": {"bonded": "Co to 4 Co and 6 Si; O to 1 Co; C to 1 Si; O to 1 Si", "bonds_to_the_slab_Å": {"Co1–Si(s)": [2.29, 2.29, 2.38, 2.43, 2.58, 2.61], "Co1–Co(s)": [2.58, 2.67, 2.69, 2.7], "O7–Co(s)": [1.99], "C10–Si(s)": [1.98], "O15–Si(s)": [1.69]}, "own_bonds_Å": {"C2–C6": 1.5, "C6–O7": 1.28, "Co1–C8": 2.1, "C6–C8": 1.44, "C8–C10": 1.52, "C10–C11": 1.52, "C10–O15": 1.44}, "bader_charge_e": -1.8, "bader_charges_e": {"Co1": -0.11, "C2": 0.0, "C6": 0.75, "O7": -1.12, "C8": -0.16, "C10": -0.07, "C11": 0.03, "O15": -1.29}, "work_function_eV": {"clean": 5.09, "with_it": 4.6}, "d_band_centre_of_the_bonded_atoms_when_clean_eV": -1.32, "largest_move_of_a_slab_atom_Å": 0.22, "poses_and_their_eV_above_it_on_the_structures_mesh": [["Co to 4 Co and 6 Si; O to 1 Co; C to 1 Si; O to 1 Si", 0.0], ["Co to 4 Co and 6 Si; O to 1 Si; C to 1 Co; O to 2 Si", 0.11]], "structure_Å": "Co1 0.00 0.00 0.05; C2 1.45 -0.95 3.32; H3 1.62 -0.56 4.34; H4 0.56 -1.59 3.33; H5 2.34 -1.53 3.04; C6 1.29 0.24 2.42; O7 2.35 0.88 2.09; C8 -0.03 0.68 2.03; H9 -0.84 0.18 2.57; C10 -0.27 2.16 1.82; C11 0.10 3.06 2.98; H12 -0.14 4.11 2.74; H13 1.17 2.99 3.20; H14 -0.47 2.77 3.88; O15 -1.66 2.32 1.52; Co(s) -0.68 1.91 -1.74; Co(s) 0.56 -1.60 -1.90; Si(s) 1.28 0.65 -1.86; Si(s) -1.36 -0.31 -1.94; Co(s) 2.49 1.03 0.11; Co(s) -2.57 -0.70 -0.04; Si(s) -2.10 1.56 0.07; Si(s) -0.77 -2.16 0.00; Si(s) 0.64 2.50 0.09; Si(s) 1.90 -1.28 -0.08"}, "run_times": ["a search for a fragment's poses with the learned potential PET-MAD (105 atoms): 1,474 s on 16 vCPUs (Intel Xeon).", "relaxations with a learned potential, and not DFT (105 atoms): 24 s on one shared H100.", "rev-vdW-DF2 relaxation of a slab, 5 runs (90 to 105 atoms): 25 to 402 s each on 16 vCPUs (AMD EPYC, Intel Xeon).", "rev-vdW-DF2 single point on a slab, with a search for lower electronic states, 3 runs (90 to 105 atoms): 59 to 470 s each on 16 vCPUs (AMD EPYC, Intel Xeon).", "r²SCAN+rVV10 single point on a slab, with a search for lower electronic states, 2 runs (90 to 105 atoms): 132 to 245 s each on 16 vCPUs (AMD EPYC, Intel Xeon).", "optB88-vdW single point on a slab, with a search for lower electronic states, 2 runs (90 to 105 atoms): 79 to 154 s each on 16 vCPUs (AMD EPYC, Intel Xeon).", "RPBE single point on a slab, with a search for lower electronic states, 2 runs (90 to 105 atoms): 38 to 98 s each on 16 vCPUs (AMD EPYC, Intel Xeon).", "rev-vdW-DF2 force constants of an adsorbate by finite differences in the DFT code, 3 runs (105 atoms): 432 to 769 s each on 16 vCPUs (AMD EPYC, Intel Xeon)."]}